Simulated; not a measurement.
{"formula": "HoAgSn", "space_group": "P6_3mc", "property": "band gap", "method": {"name": "HSE06, without phonons or spin–orbit coupling", "program": "our DFT code", "known_error": "In our tests HSE06 closed several narrow gaps, of up to 0.3 eV, and an optical one of 0.75 eV. A zero can also be false where the real crystal has a lower symmetry."}, "notes": ["The remaining notes are on the crystal's structure and ground state.", "Ho is calculated as trivalent, with its 4f electrons held in the core, so their moment and levels are left out. Its PAW file is pslibrary's, regenerated with an added f projector that was set by agreement with VASP.", "The ground state's values with spin–orbit coupling are our DFT code's without it, plus the changes that VASP finds in r²SCAN, since our DFT code can't add it with our PAW files that hold 4f electrons in the core."], "caution": "The crystal's structure or ground state is in some doubt; see the notes after the results.", "values": {"band_gap_eV": 0.0}, "structure": {"cell": {"a": 4.684, "c": 7.384}, "sites": [["Ho", "2a", 0, 0, 0], ["Ag", "2b", "1/3", "2/3", 0.1812], ["Sn", "2b", "1/3", "2/3", 0.7793]], "relaxed_in": "r²SCAN", "starting_structure": "a calculated one from the Materials Project"}, "ground_state": {"method": "r²SCAN", "program": "our DFT code", "energy_above_hull_meV_per_atom": 0, "band_gap_eV": 0.0, "band_gap_with_spin_orbit_eV": 0.0, "magnetic_order_without_4f_moments": "none"}, "notes_on_the_results": {"notes": ["The remaining notes are on the crystal's structure and ground state.", "Learned potentials relaxed some other structures of this formula and put them higher, and DFT didn't calculate them, so one may still be lower."]}, "run_times": {"this_property": ["Our DFT code, HSE06 single point with band energies (6 atoms, 144 k-points, bands at 1 k-point): 32 s on 16 vCPUs (AMD EPYC)."]}}